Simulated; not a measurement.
{"title": "Selective deposition: a molecule's loss from a full layer of hexyne [3-hexyne] on amorphous WO₃ with 4.1 OH per nm² (a model of tungsten's native oxide), by H₂ [hydrogen]", "notation": "A star marks what is bound to the surface. Where an atom or a bond is called the face's, it may be the layer's.", "scope": "Only a few sorts of loss were searched, and “the by-product” is whatever leaves the layer. No other isomer of what leaves was searched.", "series": [{"series": "Selective deposition: a molecule's loss from a layer of hexyne [3-hexyne] on each surface, by H₂ [hydrogen]", "what_changes": "the surface"}, {"series": "Selective deposition: a molecule's loss from a layer of each inhibitor on amorphous WO₃ with 4.1 OH per nm² (a model of tungsten's native oxide), by H₂ [hydrogen]", "what_changes": "the inhibitor"}, {"series": "Selective deposition: a molecule's loss from a layer of hexyne [3-hexyne] on amorphous WO₃ with 4.1 OH per nm² (a model of tungsten's native oxide), by each co-reactant", "what_changes": "the co-reactant"}], "method": {"slab": "The slab is a free film of fixed area, which a learned potential quenched from the melt, gave three split water molecules on top, and annealed. r²SCAN+rVV10 then relaxed it, and found no lower form in three anneals of 2 ps from 700 K. Its lower part is held, and its back is bare. It carries a layer of C₆H₁₁ from hexyne, held by C–O bonds, in place of some of the face's H (hexyne + H* → C₆H₁₁*), with 4 in the cell, or 2.7 per nm². Learned potentials proposed that packing, and it's full by our own criterion. For each sort of loss up to three molecules were tried, from the half that the potential finds better held (or the nearest pairs, for a disulfide), and the easiest is given. A weaker one may go sooner, and the last ones later. For this record DFT relaxed all but the 41 held atoms of the slab's 169 (W₂₄C₂₄H₄₆O₇₅), in a periodic cell of 13.00 by 13.00 Å at 120° (1.46 nm²) that is 32.5 Å high.", "dft": "Plane-wave PAW DFT, with a cutoff of 540 eV (around which the plane waves fade out), the Γ point alone, Gaussian smearing of 0.01 eV and a dipole correction. Each gas is one molecule in a box, at the same cutoff. Structures were converged on r²SCAN+rVV10's own forces, to 0.03 eV/Å unless a doubt says otherwise, by our optimiser, in which a learned potential only chooses the next point. Each energy is then a single point with a search for lower electronic states, magnetic ones included. The values in HSE06-D3(BJ), optB88-vdW, rev-vdW-DF2 and ωB97M-V are such single points on r²SCAN+rVV10's structures, and not those methods' own minima or saddles. ωB97M-V was run only where r²SCAN+rVV10 gives the slab a gap of over 1.2 eV in all the states concerned.", "search_for_poses": "The bound state is the lowest unreacted one that the searches for reactions met, so only places near the reacting sites were tried.", "search_for_reactions": "The sorts of reaction were chosen by rule, from the molecule's groups and the face's sites. Each was searched with the potential PET-MAD (PET-MAD-S 1.6, learned from r²SCAN without spin), with D3(BJ) added, from many docked starts at a few sites of each kind, by climbing from half-made bonds and by driving them. DFT followed the likeliest paths of the likeliest sorts, going by their tops and by how firmly their products are held. A product is its own path's, where one was joined, and a lower one may lie at another site. A saddle has a negative curvature in DFT, and was followed down on both sides. No barrier was searched for between the gas, the bound state and a path's own start. A lower path, or another reaction altogether, may exist.", "warnings": "The optimiser's points go through the program's interface for dynamics, which can warn of a trajectory's energy whenever the search jumps to an unrelated structure. A real change of electronic state at a given structure shows against its single point, and is then listed as a doubt.", "states": "All of these are r²SCAN+rVV10's, unless a key names another method. An atom's number is its place in the cell, and a bonded neighbour is any atom within about 1.3 times the sum of the covalent radii, which at a saddle can be a mere contact. Energies count from the surface before the step, with any arriving gas far away. An imaginary wavenumber is from DFT's curvature along a direction that the optimiser's model gave, so its size is a lower limit. A slab's gap and edges are those of the whole thin slab at its k-points, surface states and underside included, so they aren't the material's own. Where a molecule has no bound empty level, its LUMO is a state of its box. The dipole is the whole cell's, and is positive where its positive end is on top. Lists of vibrations hold the other atoms still, and so can give a smaller imaginary one. Positions are those of the molecule and the atoms that hold it, with the vacuum along +z."}, "known_errors": ["This method's transition states missed our check against measurements: r²SCAN+rVV10 put 18 of 19, mostly of small molecules on silicon and metals, lower against the gas than experiments do, and was off by 0.38 eV on average (76% of their mean size, or 3.7 decades in a rate at 250 °C), and rev-vdW-DF2 by 0.30 eV (59%). A second check judged r²SCAN+rVV10's mean errors by pass marks that we fixed beforehand. Its measurements are mostly of small molecules, and its desorptions mostly of weakly bound ones, near 200 K. The 55 free-energy barriers to desorption from metals were 22% off, mostly too high, which passes, but is no better than guessing one value for all (rev-vdW-DF2 was 30% off, mostly too low, and misses). Without Au and Ag r²SCAN+rVV10's error is 32%, which would miss. The 31 on bare oxides and graphite were 18% off, which passes (rev-vdW-DF2 was 29% off, and misses). The 20 prefactors of desorption were 1.5 decades off, mostly too high, which only just passes, but is no better than guessing one value for all. The 16 free-energy barriers to a first reaction on metals were 26% off, mostly too low, which misses (rev-vdW-DF2 was 26% off, mostly too low, and misses). The 14 free-energy barriers to a layer's decomposition on metals were 51% off, mostly too high, which misses, and is no better than guessing one value for all (rev-vdW-DF2 was 50% off, and misses). The worst was four times too high, in a perfect layer that left its fragments no free site, and 3 more layers gave no value. The 10 chances that a precursor reacts at a collision were 4.2 decades off, too high in 8, which misses, and is no better than guessing one value for all (rev-vdW-DF2 was 4.0 decades off, too high in 8, and misses). About half of those references are our estimates from the dose that saturates a face, whereas the calculation is for its best site. The 12 chances that H₂ or CH₄ reacts at a collision with a metal were 1.6 decades off, too high in 12, which passes (rev-vdW-DF2 was 1.0 decades off, too high in 10, and passes). The 43 full layers' densities were 27% off, which misses. On metals the outcome was right for 42 of 43 molecules that react on heating, and 18 of 27 that leave whole, which misses. Another 5 of its slowest cases hadn't ended. No rate was checked for a precursor of Mo, Ru or Hf, on a native oxide, or for any precursor on a layer.", "Outside the rates, energies are electronic ones, extrapolated to no smearing, with no zero-point, thermal or entropy terms and no spin–orbit coupling. They hold for this slab and coverage, and the slab's size wasn't varied for this case.", "The layer is one small, perfect patch, and its neighbours' rearranging adds noise to every energy. A molecule beside a gap, a step or an earlier loss may go much sooner. One that has made further bonds to the face or to its neighbours, which this layer leaves out, may go much later.", "These are calculated steps on ideal slabs, and no forecast of whether or where a film grows, even where the methods agree. A rule that we built on such steps called 22 of 50 published cases of selective deposition rightly (44%), where always saying “no selectivity” gets 25."], "doubts": ["This is one patch of 1.5 nm² of one glass, whose sites differ from each other and from other patches'. All of its W is W(VI), where a real native oxide has lower oxides and the metal beneath it, which can take or give electrons.", "The C₆H₁₂O that leaves is the enol. The ketone wasn't searched, and may leave sooner.", "Some of these results are doubtful; see the notes after them."], "binding": {"value": {"quantity": "adsorption energy, which is negative where it binds. With its sign turned it's the barrier to desorption, if none lies in the way of adsorption", "eV": {"r²SCAN+rVV10": -0.07, "HSE06-D3(BJ)": -0.04, "optB88-vdW": -0.08, "rev-vdW-DF2": -0.04}, "agreement": "The slab's 4 methods with dispersion agree on the sign, and span 0.04 eV, about a value near zero."}, "held_by": "no bond or hydrogen bond, going by distances", "shortest_distances_Å": {"its H to the face's H": 2.29}, "states": {"the surface alone": {"bonded_neighbours_Å": {"W29": "O74 1.71, O63 1.78, O26 1.81, O18 1.82", "H111": "C103 1.09"}, "bader_charges_e": {"W29": 2.98, "H111": 0.02}, "gap_eV": {"r²SCAN+rVV10": 1.25, "HSE06-D3(BJ)": 1.88}, "band_edges_from_the_vacuum_eV": {"r²SCAN+rVV10": {"highest_filled": -5.41, "lowest_empty": -4.16}, "HSE06-D3(BJ)": {"highest_filled": -5.88, "lowest_empty": -3.99}}, "dipole_e_Å": 1.34}, "the free molecule": {"bonded_neighbours_Å": {"H170": "H171 0.74"}, "bader_charges_e": {"H170": 0.0}, "homo_lumo_gap_eV": {"r²SCAN+rVV10": 10.91, "HSE06-D3(BJ)": 11.49}}, "the bound molecule": {"bonded_neighbours_Å": {"W29": "O74 1.71, O63 1.78, O26 1.81, O18 1.82", "H111": "C103 1.09", "H170": "H171 0.74"}, "bader_charges_e": {"W29": 2.98, "H111": 0.0, "H170": -0.03, "sum over the atoms from the gas": 0.01}, "gap_eV": {"r²SCAN+rVV10": 1.26, "HSE06-D3(BJ)": 1.9}, "dipole_e_Å": 1.32}}, "vibrations": {"method": "r²SCAN+rVV10, harmonic, with imaginary wavenumbers written as negative", "moving_atoms": "H2", "zero_point_energy_less_the_reactants_eV": 0.07, "wavenumbers_per_cm": [4378, 304, 271, 232, 204, 141]}, "positions_Å": "O18 0.29 -0.77 16.08; O26 2.82 -0.42 14.50; W29 1.90 -1.50 15.63; O63 1.72 -3.12 14.93; O74 2.81 -1.67 17.07; C103 5.41 -0.08 18.66; H111 4.74 0.73 18.37; H170 3.20 1.39 16.80; H171 3.59 1.73 16.27"}, "notes_on_the_binding": ["HSE06-D3(BJ)'s values are less sure, since the program warned of the surface alone and the bound molecule (dispersion reference change)."], "reactions": [{"sort": "the group's replacement by the co-reactant", "equation": "C₆H₁₁O* + H₂ → C₆H₁₂O + H*", "reacting_bonds": {"where_the_path's_search_began": "at a W atom bonded to six O, for the first molecule that was tried", "bonds_to_form": ["H171–O56", "H170–W73"], "bonds_to_break": ["H170–H171"], "bonds_free_to_break_or_stay": ["O56–W73"]}, "outcome": "Two saddles were found on the path.", "values": [{"quantity": "barrier, from the bound molecule to the highest saddle", "eV": {"r²SCAN+rVV10": 2.32, "HSE06-D3(BJ)": 2.25, "optB88-vdW": 2.36, "rev-vdW-DF2": 2.26}, "agreement": "The slab's 4 methods with dispersion span 0.11 eV, or 5% of r²SCAN+rVV10's value."}, {"quantity": "energy of the highest saddle, from the reactants apart", "eV": {"r²SCAN+rVV10": 2.26, "HSE06-D3(BJ)": 2.21, "optB88-vdW": 2.28, "rev-vdW-DF2": 2.22}, "agreement": "The slab's 4 methods with dispersion agree on the sign, and span 0.07 eV, or 3% of r²SCAN+rVV10's value."}, {"quantity": "reaction energy with all the products on the surface, from the reactants apart", "eV": {"r²SCAN+rVV10": 1.16, "HSE06-D3(BJ)": 0.86, "optB88-vdW": 1.15, "rev-vdW-DF2": 1.1}, "agreement": "The slab's 4 methods with dispersion agree on the sign, and span 0.30 eV, or 26% of r²SCAN+rVV10's value."}, {"quantity": "reaction energy with the by-product in the gas, from the reactants apart", "eV": {"r²SCAN+rVV10": 1.61, "HSE06-D3(BJ)": 1.43, "optB88-vdW": 1.84, "rev-vdW-DF2": 1.51}, "agreement": "The slab's 4 methods with dispersion agree on the sign, and span 0.41 eV, or 25% of r²SCAN+rVV10's value."}, {"quantity": "desorption energy of the by-product, which includes the surface's relaxation afterwards, with no barrier searched for", "eV": {"r²SCAN+rVV10": 0.45, "HSE06-D3(BJ)": 0.57, "optB88-vdW": 0.69, "rev-vdW-DF2": 0.41}, "agreement": "The slab's 4 methods with dispersion agree on the sign, and span 0.28 eV, or 62% of r²SCAN+rVV10's value."}], "notes": ["Where two minima follow each other on the path, the saddle between them wasn't located. They can differ in conformation or in bonding.", "HSE06-D3(BJ)'s values are less sure, since the program warned of the surface before the step, saddle 1, saddle 2, the path's end, the adsorbed complex and the surface after the step (dispersion reference change)."], "states": [{"state": "the path's start", "is": "a minimum", "energy_eV": -0.01, "lengths_Å": {"H171–O56": 4.71, "H170–W73": 5.94, "H170–H171": 0.74, "O56–W73": 1.88}}, {"state": "intermediate 1", "is": "a minimum", "energy_eV": 0.11, "lengths_Å": {"H171–O56": 3.12, "H170–W73": 4.36, "H170–H171": 0.74, "O56–W73": 1.88}}, {"state": "saddle 1", "is": "a saddle", "energy_eV": 2.26, "lengths_Å": {"H171–O56": 1.25, "H170–W73": 1.86, "H170–H171": 0.95, "O56–W73": 2.23}, "angles_deg": {"H170–H171–O56": 151, "W73–O56–H171": 63, "H171–H170–W73": 84, "O56–W73–H170": 62}, "imaginary_wavenumber_per_cm": 845, "bonded_neighbours_Å": {"O56": "H171 1.25, C122 1.37, W73 2.23", "W73": "O8 1.81, O38 1.81, O79 1.98, O90 1.98, O7 1.99, O56 2.23, H170 1.86, H171 2.00", "H170": "H171 0.95, W73 1.86", "H171": "H170 0.95, O56 1.25, W73 2.00"}, "bader_charges_e": {"O56": -1.15, "W73": 3.06, "H170": -0.26, "H171": 0.38}, "gap_eV": {"r²SCAN+rVV10": 1.1, "HSE06-D3(BJ)": 1.82}, "dipole_e_Å": 1.29}, {"state": "intermediate 2", "is": "a minimum", "energy_eV": 1.51, "lengths_Å": {"H171–O56": 0.99, "H170–W73": 1.64, "H170–H171": 1.81, "O56–W73": 2.25}}, {"state": "saddle 2", "is": "a saddle", "energy_eV": 1.81, "lengths_Å": {"H171–O56": 0.97, "H170–W73": 1.68, "H170–H171": 1.8, "O56–W73": 3.08}, "angles_deg": {"H170–H171–O56": 103, "W73–O56–H171": 74, "H171–H170–W73": 117, "O56–W73–H170": 45}, "imaginary_wavenumber_per_cm": 51, "bonded_neighbours_Å": {"O56": "H171 0.97, C122 1.37", "W73": "H170 1.68, O38 1.77, O8 1.86, O79 1.94, O7 1.95, O90 2.03", "H170": "W73 1.68", "H171": "O56 0.97"}, "bader_charges_e": {"O56": -1.17, "W73": 2.94, "H170": -0.28, "H171": 0.59}, "gap_eV": {"r²SCAN+rVV10": 1.05, "HSE06-D3(BJ)": 1.74}, "dipole_e_Å": 1.3}, {"state": "intermediate 3", "is": "a minimum", "energy_eV": 1.17, "lengths_Å": {"H171–O56": 0.97, "H170–W73": 1.72, "H170–H171": 2.23, "O56–W73": 3.97}}, {"state": "the path's end", "is": "a minimum", "energy_eV": 1.16, "lengths_Å": {"H171–O56": 0.97, "H170–W73": 1.74, "H170–H171": 1.65, "O56–W73": 4.3}, "bonded_neighbours_Å": {"O56": "H171 0.97, C122 1.37", "W73": "H170 1.74, O38 1.76, O8 1.80, O90 1.94, O7 2.00, O79 2.02", "H170": "W73 1.74", "H171": "O56 0.97"}, "bader_charges_e": {"O56": -1.17, "W73": 3.0, "H170": -0.39, "H171": 0.58}, "gap_eV": {"r²SCAN+rVV10": 0.51, "HSE06-D3(BJ)": 1.25}, "dipole_e_Å": 1.09}, {"state": "the surface after the step", "is": "a minimum", "lengths_Å": {"H170–W73": 1.73}, "bonded_neighbours_Å": {"W73": "H170 1.73, O38 1.76, O8 1.79, O90 1.96, O7 2.00, O79 2.04", "H170": "W73 1.73"}, "bader_charges_e": {"W73": 2.98, "H170": -0.34}, "gap_eV": {"r²SCAN+rVV10": 1.19, "HSE06-D3(BJ)": 1.85}, "band_edges_from_the_vacuum_eV": {"r²SCAN+rVV10": {"highest_filled": -5.59, "lowest_empty": -4.4}, "HSE06-D3(BJ)": {"highest_filled": -6.08, "lowest_empty": -4.23}}, "dipole_e_Å": 1.13}, {"state": "the leaving gas", "is": "a molecule of C₆H₁₂O", "lengths_Å": {"H171–O56": 0.96}, "bonded_neighbours_Å": {"O56": "H171 0.96, C122 1.37", "H171": "O56 0.96"}, "bader_charges_e": {"O56": -1.15, "H171": 0.57}, "homo_lumo_gap_eV": {"r²SCAN+rVV10": 5.01, "HSE06-D3(BJ)": 5.3}}], "vibrations_at_its_top": {"method": "r²SCAN+rVV10, harmonic, with imaginary wavenumbers written as negative", "moving_atoms": "C6H13O3", "zero_point_energy_less_the_reactants_eV": 0.13, "wavenumbers_per_cm": [3152, 3120, 3117, 3100, 3098, 3089, 3086, 3060, 3033, 3021, 3018, 2156, 1774, 1678, 1502, 1497, 1488, 1483, 1479, 1454, 1392, 1389, 1361, 1349, 1318, 1299, 1291, 1279, 1194, 1137, 1126, 1087, 1074, 1064, 1054, 981, 951, 915, 855, 813, 798, 785, 754, 637, 578, 544, 482, 431, 367, 340, 313, 300, 285, 233, 221, 216, 196, 164, 162, 137, 119, 111, 97, 66, 59, -835]}, "positions_Å": {"saddle 1": "O56 10.99 3.82 16.77; W73 10.18 3.69 14.70; H119 10.08 6.28 16.76; C120 12.00 3.50 19.53; C121 12.51 4.44 18.44; C122 11.43 4.89 17.52; C123 10.89 6.12 17.45; C124 11.33 7.28 18.30; C125 10.85 7.22 19.75; H126 11.53 2.62 19.09; H127 11.26 4.00 20.17; H128 12.82 3.16 20.17; H129 13.27 3.92 17.85; H130 13.00 5.31 18.88; H131 12.41 7.35 18.29; H132 10.96 8.20 17.84; H133 9.77 7.18 19.82; H134 11.18 8.10 20.31; H135 11.25 6.34 20.26; H170 8.98 3.58 16.12; H171 9.75 3.71 16.65", "the surface after the step": "O7 12.12 4.06 14.72; O8 9.68 5.41 14.65; O38 8.63 2.81 14.53; W73 10.16 3.68 14.62; O79 10.94 1.81 14.85; O90 10.66 3.67 12.73; H170 10.42 3.68 16.34"}}, {"sort": "the group's removal with the co-reactant", "equation": "C₆H₁₁* + H₂ → C₆H₁₂ + H*", "outcome": "All the structures that it had calculated, on any proposed path, were then linked to their near neighbours. The top that is given is the highest structure on the lowest such chain from the whole molecule to a product of this sort, perhaps at another site. That product is the one given on the surface. The products apart are the first search's, at the same site. Any doubts or notes on a saddle or a path are the first search's.", "doubts": ["Its top is the highest structure on the lowest way through all that DFT's search calculated, and may be no true saddle."], "values": [{"quantity": "barrier, from the bound molecule to the approximate top", "eV": {"r²SCAN+rVV10": 2.74, "HSE06-D3(BJ)": 2.75, "optB88-vdW": 2.66, "rev-vdW-DF2": 2.69}, "agreement": "The slab's 4 methods with dispersion span 0.09 eV, or 3% of r²SCAN+rVV10's value."}, {"quantity": "energy of the approximate top, from the reactants apart", "eV": {"r²SCAN+rVV10": 2.67, "HSE06-D3(BJ)": 2.71, "optB88-vdW": 2.58, "rev-vdW-DF2": 2.66, "ωB97M-V": 2.58}, "agreement": "The slab's 5 methods with dispersion agree on the sign, and span 0.13 eV, or 5% of r²SCAN+rVV10's value."}, {"quantity": "reaction energy with all the products on the surface, from the reactants apart", "eV": {"r²SCAN+rVV10": -0.4, "HSE06-D3(BJ)": -0.5, "optB88-vdW": -0.33, "rev-vdW-DF2": -0.34, "ωB97M-V": -0.45}, "agreement": "The slab's 5 methods with dispersion agree on the sign, and span 0.17 eV, or 42% of r²SCAN+rVV10's value."}, {"quantity": "reaction energy with the by-product in the gas, from the reactants apart", "eV": {"r²SCAN+rVV10": -0.28, "HSE06-D3(BJ)": -0.45, "optB88-vdW": -0.02, "rev-vdW-DF2": -0.3, "ωB97M-V": -0.26}, "agreement": "The slab's 5 methods with dispersion agree on the sign, and span 0.43 eV, or 154% of r²SCAN+rVV10's value."}, {"quantity": "desorption energy of the by-product, which includes the surface's relaxation afterwards, with no barrier searched for", "eV": {"r²SCAN+rVV10": 0.11, "HSE06-D3(BJ)": 0.05, "optB88-vdW": 0.31, "rev-vdW-DF2": 0.04, "ωB97M-V": 0.19}, "agreement": "The slab's 5 methods with dispersion agree on the sign, and span 0.27 eV, or 245% of r²SCAN+rVV10's value."}], "notes": ["HSE06-D3(BJ)'s values are less sure, since the program warned of the surface before the step, the surface after the step, the approximate top and the products together on the surface (dispersion reference change)."], "states": [{"state": "the approximate top", "lengths_Å": {"C122–H170": 2.02, "H171–O56": 1.92, "H170–H171": 0.77, "C122–O56": 2.77}, "bonded_neighbours_Å": {"O56": "W73 1.72", "C122": "C123 1.28, C121 1.42", "H170": "H171 0.77", "H171": "H170 0.77"}, "bader_charges_e": {"O56": -0.93, "C122": -0.36, "H170": -0.07, "H171": 0.14}, "gap_eV": {"r²SCAN+rVV10": 1.21, "HSE06-D3(BJ)": 2.0}, "dipole_e_Å": 1.97}, {"state": "the surface after the step", "is": "a minimum", "lengths_Å": {"H171–O56": 0.98}, "bonded_neighbours_Å": {"O56": "H171 0.98, W73 1.87", "H171": "O56 0.98"}, "bader_charges_e": {"O56": -1.13, "H171": 0.65}, "gap_eV": {"r²SCAN+rVV10": 1.29, "HSE06-D3(BJ)": 1.93}, "band_edges_from_the_vacuum_eV": {"r²SCAN+rVV10": {"highest_filled": -5.55, "lowest_empty": -4.26}, "HSE06-D3(BJ)": {"highest_filled": -6.02, "lowest_empty": -4.1}}, "dipole_e_Å": 1.26}, {"state": "the products together on the surface", "bonded_neighbours_Å": {"O56": "H171 0.98, W73 1.85", "C122": "H170 1.09, C123 1.34, C121 1.50", "H170": "C122 1.09", "H171": "O56 0.98"}, "bader_charges_e": {"O56": -1.12, "C122": -0.1, "H170": 0.02, "H171": 0.61}, "gap_eV": {"r²SCAN+rVV10": 1.25, "HSE06-D3(BJ)": 1.87}, "dipole_e_Å": 1.41}]}], "rates": {"about": "Rates are by transition-state theory, from each named method's energies on r²SCAN+rVV10's structures, with a value for each temperature. The spread is the range of the methods' logarithms. rev-vdW-DF2 and optB88-vdW are close kin, so their agreement shows little. Gases are ideal, with their translation, rigid rotation, symmetry number and spin. Calculated vibrations are r²SCAN+rVV10's harmonic ones, of the whole molecule and of the surface's light atoms that it engages. A small imaginary one counts as real, and any under 50 cm⁻¹ is raised to that. Estimated vibrations come from a rule of ours, which turns a gas's rigid motions into soft vibrations and is fitted to calculated ones, so their prefactors are only typical ones. On 919 calculated states, most of them outside that fit, it misses the free energy's thermal part by 12% on average (about 13-fold in a rate at 280 °C), and by far more with bulky ligands, so it's shifted to match a like calculated state where there is one. Every site is taken to cover 0.2 nm², to match the calculated one, to ignore its neighbours and to trap each molecule that strikes it while it's empty. Desorption follows from that by detailed balance. “At once” marks a constant over kT/h, about 10¹³ s⁻¹, where this theory fails and no spread is given. A reaction's rate is how fast an unreacted site is converted for good, if that were its only reaction. A layer's group that leaves as a molecule counts as lost only once it's in the gas. The rate includes the wait for a molecule, so it can't exceed the collisions, and methods that all reach that limit may still differ on the barrier. Tunnelling, other conformers and a weakly bound molecule's free gliding are left out, so the spread isn't the whole error. These are single steps on an ideal face, and not rates of growth.", "celsius": [150, 250, 350, 450], "gas_pressure_Pa": 10, "log10_collisions_with_a_site_per_second": [5.3, 5.2, 5.2, 5.1], "the_whole_molecule": {"vibrations": "calculated", "entropy_of_adsorption_J_per_mol_K_at_250_C_and_1_bar": -84, "desorption": {"log10_rate_constant_per_second": {"r²SCAN+rVV10": ["at once", "at once", "at once", "at once"], "rev-vdW-DF2": ["at once", "at once", "at once", "at once"], "optB88-vdW": ["at once", "at once", "at once", "at once"], "HSE06-D3(BJ)": ["at once", "at once", "at once", "at once"]}}, "log10_share_of_sites_taken_if_it_did_not_react": {"r²SCAN+rVV10": [-8.5, -8.5, -8.4, -8.4], "rev-vdW-DF2": [-8.8, -8.7, -8.7, -8.6], "optB88-vdW": [-8.3, -8.3, -8.3, -8.3], "HSE06-D3(BJ)": [-8.8, -8.7, -8.7, -8.6], "spread": [0.5, 0.4, 0.4, 0.3]}}, "reactions": [{"equation": "C₆H₁₁O* + H₂ → C₆H₁₂O + H*", "vibrations": "calculated", "over_its_transition_state_from_the_bound_molecule": {"log10_prefactor_per_second_at_250_C": 11.1, "arrhenius_activation_energy_eV_at_250_C": {"r²SCAN+rVV10": 2.31, "rev-vdW-DF2": 2.25, "optB88-vdW": 2.35, "HSE06-D3(BJ)": 2.24}, "log10_rate_constant_per_second": {"r²SCAN+rVV10": [-16.5, -11.2, -7.6, -5.0], "rev-vdW-DF2": [-15.7, -10.5, -7.1, -4.6], "optB88-vdW": [-16.9, -11.5, -7.9, -5.3], "HSE06-D3(BJ)": [-15.6, -10.5, -7.0, -4.5], "spread": [1.3, 1.0, 0.9, 0.8]}}, "log10_reverse_rate_constant_per_second": {"r²SCAN+rVV10": [-0.4, 1.9, 3.4, 4.6], "rev-vdW-DF2": [-0.8, 1.6, 3.2, 4.4], "optB88-vdW": [-0.8, 1.6, 3.2, 4.4], "HSE06-D3(BJ)": [-3.6, -0.7, 1.3, 2.7], "spread": [3.2, 2.6, 2.1, 1.9]}, "desorption_of_its_by_product": {"log10_rate_constant_per_second": {"r²SCAN+rVV10": ["at once", "at once", "at once", "at once"], "rev-vdW-DF2": ["at once", "at once", "at once", "at once"], "optB88-vdW": [10.7, 12.0, 12.9, "at once"], "HSE06-D3(BJ)": [12.0, "at once", "at once", "at once"]}}, "log10_chance_that_a_colliding_molecule_reacts_before_it_leaves": {"r²SCAN+rVV10": [-30.2, -24.8, -21.2, -18.6], "rev-vdW-DF2": [-29.7, -24.5, -20.9, -18.3], "optB88-vdW": [-30.4, -25.0, -21.4, -18.7], "HSE06-D3(BJ)": [-29.7, -24.4, -20.9, -18.3], "spread": [0.7, 0.6, 0.5, 0.4]}, "log10_rate_per_site_per_second_if_it_were_the_only_reaction": {"r²SCAN+rVV10": [-24.9, -19.6, -16.0, -13.5], "rev-vdW-DF2": [-24.5, -19.3, -15.7, -13.2], "optB88-vdW": [-25.2, -19.8, -16.2, -13.6], "HSE06-D3(BJ)": [-24.4, -19.2, -15.7, -13.2], "spread": [0.8, 0.6, 0.5, 0.4]}}, {"equation": "C₆H₁₁* + H₂ → C₆H₁₂ + H*", "note": "An approximate top stands in for its transition state, so its rate is rough.", "vibrations": "calculated and estimated", "over_its_transition_state_from_the_bound_molecule": {"log10_prefactor_per_second_at_250_C": 12.1, "log10_rate_constant_per_second": {"r²SCAN+rVV10": [-19.9, -13.8, -9.7, -6.7], "rev-vdW-DF2": [-19.4, -13.4, -9.3, -6.3], "optB88-vdW": [-19.0, -13.1, -9.0, -6.1], "HSE06-D3(BJ)": [-20.0, -13.9, -9.7, -6.7], "spread": [1.0, 0.8, 0.7, 0.6]}}, "log10_rate_per_site_per_second_if_it_were_the_only_reaction": {"r²SCAN+rVV10": [-28.4, -22.3, -18.1, -15.1], "rev-vdW-DF2": [-28.2, -22.1, -18.0, -14.9], "optB88-vdW": [-27.3, -21.4, -17.3, -14.4], "HSE06-D3(BJ)": [-28.8, -22.6, -18.4, -15.3], "spread": [1.5, 1.2, 1.1, 0.9]}}]}, "notes_on_the_results": {"doubts": ["The layer is crowded, in that its weakest molecule gains 0.4 eV less than a lone one in r²SCAN+rVV10. Any one molecule's loss can relieve that, so a fast loss may only thin the layer.", "D3's coefficients for W switch near these structures, by a step of about 0.13 eV for each such atom, so HSE06-D3(BJ)'s values are less sure."]}, "run_times": ["r²SCAN+rVV10 relaxation, with the learned potential PET-MAD choosing the steps, 14 runs (152 to 171 atoms): 111 to 1,516 s each on 16 vCPUs (AMD EPYC, Intel Xeon).", "r²SCAN+rVV10 single point, with a search for lower electronic states, 21 runs (152 to 171 atoms): 205 to 1,054 s each on 16 vCPUs (AMD EPYC, Intel Xeon).", "r²SCAN+rVV10 relaxation of a molecule in the DFT code, with the learned potential PET-MAD choosing the steps, 3 runs (2 to 19 atoms): 13 to 83 s each on 8 vCPUs (AMD EPYC, Intel Xeon).", "r²SCAN+rVV10 single point of a molecule in the DFT code, with a search for lower electronic states, 3 runs (2 to 19 atoms): 18 to 91 s each on 8 vCPUs (AMD EPYC, Intel Xeon).", "search for the step's paths with the learned potential PET-MAD and D3(BJ), 2 runs (171 atoms): 4,933 to 6,768 s each on 32 vCPUs (AMD EPYC).", "r²SCAN+rVV10 search for saddles and their ends in the DFT code, with the learned potential PET-MAD choosing the steps, 2 runs (171 atoms): 8,021 to 11,185 s each on 16 vCPUs (AMD EPYC, Intel Xeon).", "anneals by molecular dynamics, and relaxations with a learned potential, and not DFT, 2 runs (152 to 153 atoms): 38 to 56 s each on one shared H100.", "rev-vdW-DF2 single point of a molecule in the DFT code, with a search for lower electronic states, 3 runs (2 to 19 atoms): 10 to 27 s each on 8 vCPUs (AMD EPYC).", "optB88-vdW single point of a molecule in the DFT code, with a search for lower electronic states, 3 runs (2 to 19 atoms): 10 to 31 s each on 8 vCPUs (AMD EPYC).", "HSE06-D3(BJ) single point of a molecule in the DFT code, with a search for lower electronic states, 3 runs (2 to 19 atoms): 9 to 36 s each on 8 vCPUs (AMD EPYC).", "rev-vdW-DF2 single point, with a search for lower electronic states, 5 runs (153 to 171 atoms): 84 to 321 s each on 16 vCPUs (AMD EPYC, Intel Xeon).", "optB88-vdW single point, with a search for lower electronic states, 5 runs (153 to 171 atoms): 64 to 472 s each on 16 vCPUs (AMD EPYC, Intel Xeon).", "HSE06-D3(BJ) single point, with a search for lower electronic states, 5 runs (153 to 171 atoms): 642 to 2,639 s each on 16 vCPUs (AMD EPYC, Intel Xeon).", "rev-vdW-DF2 single points on 5 structures in the DFT code, with a search for lower electronic states (171 atoms): 475 s on 16 vCPUs (Intel Xeon).", "optB88-vdW single points on 5 structures in the DFT code, with a search for lower electronic states (171 atoms): 342 s on 16 vCPUs (AMD EPYC).", "HSE06-D3(BJ) single points on 5 structures in the DFT code, with a search for lower electronic states (171 atoms): 4,738 s on 16 vCPUs (Intel Xeon).", "search for the lowest product with the learned potential PET-MAD and D3(BJ) (171 atoms): 578 s on 32 vCPUs (AMD EPYC).", "r²SCAN+rVV10 search near a path's top in the DFT code, with the learned potential PET-MAD choosing the steps (171 atoms): 1,792 s on 16 vCPUs (Intel Xeon).", "ωB97M-V single point of a molecule in the DFT code, with a search for lower electronic states, 2 runs (2 to 18 atoms): 25 to 98 s each on 8 vCPUs (AMD EPYC).", "ωB97M-V single point, with a search for lower electronic states, 4 runs (153 to 171 atoms): 3,348 to 5,982 s each on 16 vCPUs (Intel Xeon).", "r²SCAN+rVV10 force constants by finite differences in the DFT code, 14 runs (152 to 171 atoms): 281 to 3,710 s each on 16 vCPUs (AMD EPYC, Intel Xeon).", "r²SCAN+rVV10 force constants by finite differences in the DFT code, 2 runs (2 to 19 atoms): 25 to 750 s each on 8 vCPUs (AMD EPYC)."]}